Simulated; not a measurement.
{"formula": "Ba3Cu4P4", "space_group": "P-3m1", "property": "Bader charges", "method": {"name": "r²SCAN, with Bader's analysis of the density", "program": "our DFT code", "known_error": "In our tests on over 100 crystals, our DFT code's and VASP's mean charges of an element differed by 0.01 e in the median, and by about 0.3 e at most, in perchlorates, where our DFT code's match a calculation with all the electrons."}, "notes": ["Sites are numbered by element in the order of the structure's list, and are given only where an element's atoms differ by 0.05 e or more.", "A Bader charge is not an oxidation state: in a salt it's usually smaller, and in an alloy it also counts how the atoms share the space.", "Our own script averages the atoms' charges, and gives any maximum of the density on a bond between two like atoms of a non-metal or metalloid to those atoms.", "Electrons between the atoms, as in an electride, count as an atom's unless the density has a maximum there."], "structure": {"cell": {"a": 4.085, "c": 16.678}, "sites": [["Ba", "1a", 0, 0, 0], ["Ba", "2c", 0, 0, 0.2869], ["Cu", "2d", "1/3", "2/3", 0.1424], ["Cu", "2d", "1/3", "2/3", 0.5508], ["P", "2d", "1/3", "2/3", 0.4142], ["P", "2d", "1/3", "2/3", 0.8597]], "relaxed_in": "r²SCAN", "starting_structure": "a calculated one from the Open Quantum Materials Database"}, "values": {"mean_charges_e": {"Ba": 1.28, "Cu": 0.13, "P": -1.09}, "charges_of_unlike_sites_e": {"Cu1": 0.0, "Cu2": 0.27, "P1": -0.96, "P2": -1.22}, "mean_basin_volumes_Å3": {"Ba": 25.9, "Cu": 15.7, "P": 25.1}}, "ground_state": {"method": "r²SCAN", "program": "our DFT code", "energy_above_hull_meV_per_atom": 78, "magnetic_order": "none"}, "run_times": {"this_property": ["Our DFT code, r²SCAN single point with Bader charges (11 atoms, 441 k-points): 23 s on 4 vCPUs (AMD EPYC)."]}}